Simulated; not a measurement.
{"what": "the Zr 3d, Al 2p and O 1s XPS lines at a defect", "defect": "a vacancy of O", "place": "0.6 Å into the amorphous ZrO₂ from interface 2, amorphous ZrO₂ over amorphous Al₂O₃", "stack": "amorphous ZrO₂ on amorphous Al₂O₃", "series": ["XPS lines: the O vacancy in a stack of amorphous ZrO₂ on amorphous Al₂O₃, by its depth at interface 2, amorphous ZrO₂ over amorphous Al₂O₃"], "model": "The clean cell has 250 atoms and is 11.0 × 11.0 Å in the plane. It repeats 12 Å of amorphous ZrO₂ and 11 Å of amorphous Al₂O₃, with no vacuum. The periodic stack has 12 Å of amorphous ZrO₂ and 11 Å of amorphous Al₂O₃, with two abrupt interfaces and no hydrogen. Both glasses were melted and quenched together, with walls to keep their cations from mixing, on the learned potential NEP89, and then annealed on the learned potential PET-MAD, while a restraint kept the layers from polarising along the normal. This one was chosen from 8 that r²SCAN relaxed, by their energies, gaps, built-in fields and odd coordinations. It was made with Hf, of which Zr then replaced all. r²SCAN aged it by keeping whichever of 294 local disturbances lowered it, and relaxed its atoms and its period at a fixed area. The glass rearranged a little on that replacement, with atoms moving by up to 1.3 Å. It is one model of many possible local structures.", "method": "XPS binding energies by ΔSCF in VASP 6.6.1, with plane waves to 420 eV and PAW potentials, in the screened hybrid HSE06, the meta-GGA r²SCAN and the GGA PBEsol, each self-consistent. A binding energy is the total energy with one core electron taken from one atom, less the ground state's, with the atoms held. The valence electrons relax about the hole. The hole is spherical and has no spin, and the other core electrons are frozen, so there are no multiplets, spin–orbit splittings, satellites or widths. The structures were relaxed beforehand in our DFT code's HSE06. The runs have the one k-point (¼, ¼, ¼). The electron leaves the cell, and the hole's periodic images are removed by this study's own solution of Komsa and Pasquarello's model, with the layers' calculated optical permittivities. That leaves a lone hole at its nearest interface, with the thick layer on each side going on for ever, and with any layer of under 8.5 Å between them as it is. No layer has free carriers. The defect has the lowest form that a search found near its site, from starts that were built by rule or proposed by learned potentials. It's named as it was built, and its bonds show what it became. Only a few of the added and near atoms have a hole. Most near ones were picked for a bond to an added atom or for the largest change of their potential in our DFT code, so they aren't typical. Each charge has the spin that a search for lower electronic states found in our DFT code, and keeps it with the hole. Of the charges that stayed at the defect, those given are up to three that HSE06 has lowest as the Fermi level crosses the gap of amorphous ZrO₂, with the one at its top, and the neutral one of a bare O vacancy. None under −4 was tried, and those over +4 only for some impurities and added protons. The defect's own images are removed by that model too, with static permittivities, and its cell is lined up with the clean stack at the far atoms. The PAW files are Al_GW, O and Zr_sv. VASP's warning from BRMIX comes once, as a charged cell's run starts from neutral atoms' densities, and is harmless there. Where mixing didn't settle, a run went on by direct minimisation, and any error from FEXCP is that first try's.", "known_errors": "Against measurements, this study's HSE06 values (r²SCAN's at metals) were off on average by 0.32 eV (28.4%) in 55 shifts of atoms at interfaces or defects (with the right sign in 50 of the 51 of 0.3 eV or more), 0.33 eV (12.1%) in 16 shifts between layers (with the right sign in 16 of the 16 of 0.3 eV or more) and 0.42 eV (42% of a typical shift of 1 eV) in 38 lines counted from another element's or from a metal's Fermi level. Our marks are 25% with nine right signs in ten for each of the first two groups, and 0.5 eV for the third. By those, the first misses. Without GeO₂'s values, whose miss led us to change Ge's PAW file, the first group was 0.29 eV (26.6%) off, and the first misses. 49 more measured values have no calculated one. A measured peak's assignment to a bonding is itself often inferred, and some were measured on another shell, as Ga's and Ge's 3d. Of the shifts in the first two groups, O's 12 were 0.50 eV (32.1%) off. As a test of the frozen core, HSE06's shifts between gas molecules were set against all-electron ΔSCF in PySCF: Zr 3d was, in one shift, 0.09 eV (4%) too large; Al 2p was, on average over 2 shifts, 0.15 eV (12%) off; O 1s was, on average over 15 shifts, 0.02 eV (1%) off. In r²SCAN, a cell of twice the area moved six shifts in three clean stacks by up to 0.04 eV (4% of a shift of 1 eV), and a 4 × 4 mesh of k-points by up to 0.01. A shift between two layers includes this model's interface dipole. Its error can only be judged from the band offsets, which have the functional's own error too. Over this study's defects the size checks average 0.02, 0.03 and 0.07 eV at charges 0, ±1 and ±2 (about 9, 3 and 6% of the initial-state changes), though far-reaching forms have none. At ±3 and ±4, where few have one, the correction for the defect's images averages 0.4 eV (25%). No higher charge has one, so those are the least sure. ", "notes": ["With the defect in charge +2, 6 bonds beyond the defect's own atoms have formed or broken, so the changes include a rearrangement of the stack."], "conventions": "A shift is positive where the binding energy is higher, and counts from a layer's mean line in the clean stack: Zr 3d and O 1s from that of the amorphous ZrO₂ and Al 2p from that of the amorphous Al₂O₃. A mean line is that of the layer's regular inner atoms, with their mean initial state and the mean screening of up to three of them. A shift's initial-state part is that of the core's Kohn–Sham level in the ground state, and its final-state part is the rest, which comes from how the hole is screened. Each binding energy is calculated as a difference from the same line in a gas, and put on an absolute scale by the measured Al 2p at 79.33 eV in Al(C₅H₇O₂)₃ (as given in Schaaf, Lawrence Berkeley Laboratory preprint LBL-4176, 1975, on an old scale that is probably about 0.2 eV low) and O 1s at 539.9 eV in H₂O (as given in Huang, J. Chem. Theory Comput., 20, 7990, 2024). A shift uses no measured value. The valence edge of amorphous ZrO₂ is its bulk's, at the layer's middle in the clean stack, in each functional's own bands, and a crystal's includes spin–orbit coupling. Its distance from this cell's last filled level is our DFT code's, with r²SCAN's for PBEsol. A measurement from the Fermi level is higher by that level's height over the edge. An IAO charge is an atom's charge in our DFT code's intrinsic atomic orbitals, in HSE06, without the hole. Atoms keep their numbers in the clean stack. A depth counts from the plane that divides two layers, which an interface's own atoms can lie on either side of. Interface 1 is amorphous ZrO₂ under amorphous Al₂O₃. Interface 2 is amorphous ZrO₂ over amorphous Al₂O₃. Added atoms follow the last. A change is an atom's binding energy with the defect, less its own in the clean stack. Places in Å count from the defect's centre, with z across the layers. A size check is what a cell of twice the area, relaxed again, would add to a line's initial-state part, going by the potential at that atom in our DFT code's HSE06. The values don't include it.", "mean_lines_of_the_clean_stack": [{"line": "Zr 3d", "layer": "amorphous ZrO₂", "inner_atoms": 21, "of_which_a_hole_counts_in_the_mean": 3, "shift_eV": "the zero", "Zr 3d binding energy from the valence edge of amorphous ZrO₂, less that of gaseous ZrF₄ from the vacuum, eV": {"HSE06": -11.94, "r²SCAN": -11.14, "PBEsol": -10.84}, "standard_deviation_of_their_initial_state_shifts_in_PBEsol_eV": 0.17, "slope_of_the_layer's_initial_state_shifts_along_z_in_PBEsol_eV_per_nm": -0.05, "part of the line that is screening by the other layers, in the continuum model, eV": 0.04}, {"line": "O 1s", "layer": "amorphous ZrO₂", "inner_atoms": 39, "of_which_a_hole_counts_in_the_mean": 3, "shift_eV": "the zero", "O 1s binding energy from the valence edge of amorphous ZrO₂, eV": {"HSE06": 527.23, "r²SCAN": 527.95, "PBEsol": 528.38}, "standard_deviation_of_their_initial_state_shifts_in_PBEsol_eV": 0.19, "slope_of_the_layer's_initial_state_shifts_along_z_in_PBEsol_eV_per_nm": -0.05, "part of the line that is screening by the other layers, in the continuum model, eV": 0.04}, {"line": "Al 2p", "layer": "amorphous Al₂O₃", "inner_atoms": 23, "of_which_a_hole_counts_in_the_mean": 3, "shift_eV": "the zero", "Al 2p binding energy from the valence edge of amorphous ZrO₂, eV": {"HSE06": 71.8, "r²SCAN": 72.52, "PBEsol": 72.81}, "standard_deviation_of_their_initial_state_shifts_in_PBEsol_eV": 0.24, "slope_of_the_layer's_initial_state_shifts_along_z_in_PBEsol_eV_per_nm": -0.32, "part of the line that is screening by the other layers, in the continuum model, eV": -0.06}, {"line": "O 1s", "layer": "amorphous Al₂O₃", "inner_atoms": 39, "of_which_a_hole_counts_in_the_mean": 3, "shift_eV": {"HSE06": 0.86, "r²SCAN": 0.94, "PBEsol": 0.85}, "O 1s binding energy from the valence edge of amorphous ZrO₂, eV": {"HSE06": 528.09, "r²SCAN": 528.88, "PBEsol": 529.23}, "standard_deviation_of_their_initial_state_shifts_in_PBEsol_eV": 0.44, "slope_of_the_layer's_initial_state_shifts_along_z_in_PBEsol_eV_per_nm": -0.32, "part of the line that is screening by the other layers, in the continuum model, eV": -0.08}], "the_same_atoms_in_the_clean_stack": [{"atom": "Zr38", "place": "0.4 Å into the amorphous ZrO₂ from interface 2", "bonds_angstrom": {"O202": 2.02, "O219": 2.051, "O214": 2.07, "O86": 2.168, "O189": 2.257, "O120": 2.418, "O46": 2.428}, "iao_charge": 1.65, "Zr 3d shift, eV": {"HSE06": 0.41, "r²SCAN": 0.4, "PBEsol": 0.37}, "parts_of_PBEsol's_shift_eV": {"initial_state": 0.26, "final_state": 0.11}}, {"atom": "Al144", "place": "at interface 2", "bonds_angstrom": {"O198": 1.823, "O225": 1.837, "O214": 1.849, "O108": 1.944, "O202": 2.055}, "iao_charge": 1.27, "Al 2p shift, eV": {"HSE06": 0.53, "r²SCAN": 0.49, "PBEsol": 0.45}, "parts_of_PBEsol's_shift_eV": {"initial_state": 0.76, "final_state": -0.31}}, {"atom": "O68", "place": "1.9 Å into the amorphous Al₂O₃ from interface 2", "bonds_angstrom": {"Al122": 1.747, "Al135": 1.794, "Al143": 1.975}, "bond_angles_degrees": [93, 123, 137], "iao_charge": -0.91, "O 1s shift, eV": {"HSE06": 0.98, "r²SCAN": 1.04, "PBEsol": 0.94}, "parts_of_PBEsol's_shift_eV": {"initial_state": -0.13, "final_state": 1.07}}, {"atom": "O202", "place": "0.5 Å into the amorphous Al₂O₃ from interface 2", "bonds_angstrom": {"Al170": 1.738, "Zr38": 2.02, "Al144": 2.055}, "bond_angles_degrees": [100, 122, 139], "iao_charge": -0.82, "O 1s shift, eV": {"HSE06": 0.89, "r²SCAN": 0.92, "PBEsol": 0.83}, "parts_of_PBEsol's_shift_eV": {"initial_state": 0.18, "final_state": 0.65}}], "with_the_defect": [{"charge": "+2", "net_spin_moment_mu_B": 0, "Fermi levels at which our DFT code's HSE06 has it lowest of the charges that stayed at the defect, in eV over the valence edge of amorphous ZrO₂ where that layer comes nearest, in a gap of 5.06 eV": [0.0, 3.52], "place": "0.6 Å into the amorphous ZrO₂ from interface 2", "new_bonds_angstrom": {"Zr19–O234": 2.73, "Zr34–O68": 2.22, "Zr37–O219": 2.48, "Zr38–O87": 2.21}, "broken_bonds_angstrom": {"Zr6–O234": 2.84, "Zr7–O52": 3.19, "Zr34–O42": 3.14, "Zr36–O184": 3.06, "O68–Al143": 2.37}, "atoms_with_a_hole": [{"atom": "Zr38", "which": "2.1 Å from the defect's centre", "place": "0.5 Å into the amorphous ZrO₂ from interface 2", "bonds_angstrom": {"O86": 2.057, "O202": 2.1, "O219": 2.106, "O189": 2.176, "O87": 2.21, "O46": 2.308, "O120": 2.452}, "iao_charge": 1.67, "Zr 3d shift, eV": {"HSE06": 1.28, "r²SCAN": 1.21, "PBEsol": 1.11}, "parts_of_PBEsol's_shift_eV": {"initial_state": 1.12, "final_state": -0.01}, "change_eV": {"HSE06": 0.86, "r²SCAN": 0.81, "PBEsol": 0.74}, "parts_of_PBEsol's_change_eV": {"initial_state": 0.85, "final_state": -0.11}}, {"atom": "Al144", "which": "2.1 Å from the defect's centre", "place": "0.1 Å into the amorphous Al₂O₃ from interface 2", "bonds_angstrom": {"O225": 1.781, "O198": 1.783, "O108": 1.867, "O202": 1.915}, "iao_charge": 1.3, "Al 2p shift, eV": {"HSE06": 1.41, "r²SCAN": 1.33, "PBEsol": 1.24}, "parts_of_PBEsol's_shift_eV": {"initial_state": 1.52, "final_state": -0.28}, "change_eV": {"HSE06": 0.88, "r²SCAN": 0.84, "PBEsol": 0.79}, "parts_of_PBEsol's_change_eV": {"initial_state": 0.76, "final_state": 0.03}}, {"atom": "O68", "which": "4.4 Å from the defect's centre", "place": "1.5 Å into the amorphous Al₂O₃ from interface 2", "bonds_angstrom": {"Al122": 1.811, "Al135": 1.879, "Zr34": 2.216}, "bond_angles_degrees": [96, 129, 130], "iao_charge": -0.86, "O 1s shift, eV": {"HSE06": 1.71, "r²SCAN": 1.7, "PBEsol": 1.58}, "parts_of_PBEsol's_shift_eV": {"initial_state": 0.88, "final_state": 0.7}, "change_eV": {"HSE06": 0.72, "r²SCAN": 0.66, "PBEsol": 0.64}, "parts_of_PBEsol's_change_eV": {"initial_state": 1.0, "final_state": -0.36}}, {"atom": "O202", "which": "2.2 Å from the defect's centre", "place": "0.4 Å into the amorphous Al₂O₃ from interface 2", "bonds_angstrom": {"Al170": 1.841, "Al144": 1.915, "Zr38": 2.1}, "bond_angles_degrees": [116, 120, 123], "iao_charge": -0.84, "O 1s shift, eV": {"HSE06": 2.15, "r²SCAN": 2.13, "PBEsol": 1.95}, "parts_of_PBEsol's_shift_eV": {"initial_state": 1.33, "final_state": 0.62}, "change_eV": {"HSE06": 1.26, "r²SCAN": 1.21, "PBEsol": 1.12}, "parts_of_PBEsol's_change_eV": {"initial_state": 1.16, "final_state": -0.04}}], "near_atoms_angstrom": {"O87": [0.8, -1.2, 0.99], "Zr38": [-1.0, -1.86, -0.12], "Al144": [-1.23, 1.56, -0.71], "O202": [-1.93, -0.2, -1.01], "O198": [-1.22, 1.54, 1.07], "Zr10": [-0.06, 0.41, 2.3], "O42": [1.88, 1.1, 1.48], "O108": [0.39, 2.48, -0.81], "O189": [0.77, -2.3, -1.31], "O230": [2.62, 0.26, -0.95], "O219": [-1.27, -1.6, 1.95], "Zr34": [2.55, -1.54, -0.08], "Zr32": [2.29, 2.16, -0.08], "O225": [-1.95, 2.25, -2.19], "O86": [-0.47, -3.74, 0.5], "O174": [1.62, -0.6, -3.5], "Zr37": [0.66, -3.1, 2.37], "O68": [3.36, -1.94, -2.1]}, "PBEsol's initial-state changes of the near atoms' lines, with no hole, eV": {"O87 1s": 0.93, "Zr38 3d": 0.85, "Al144 2p": 0.76, "O202 1s": 1.16, "O198 1s": 0.66, "Zr10 3d": 0.53, "O42 1s": 0.17, "O108 1s": 0.56, "O189 1s": 0.26, "O230 1s": 0.54, "O219 1s": 0.56, "Zr34 3d": 0.34, "Zr32 3d": 0.51, "O225 1s": 0.57, "O86 1s": 0.5, "O174 1s": 0.63, "Zr37 3d": 0.43}}, {"charge": "0", "net_spin_moment_mu_B": 0, "Fermi levels at which our DFT code's HSE06 has it lowest of the charges that stayed at the defect, in eV over the valence edge of amorphous ZrO₂ where that layer comes nearest, in a gap of 5.06 eV": [3.53, 5.06], "place": "0.6 Å into the amorphous ZrO₂ from interface 2", "atoms_with_a_hole": [{"atom": "Zr38", "which": "2.0 Å from the defect's centre", "place": "0.5 Å into the amorphous ZrO₂ from interface 2", "bonds_angstrom": {"O202": 2.005, "O219": 2.021, "O86": 2.166, "O189": 2.227, "O46": 2.451, "O120": 2.729}, "iao_charge": 1.38, "Zr 3d shift, eV": {"HSE06": -0.64, "r²SCAN": -0.53, "PBEsol": -0.39}, "parts_of_PBEsol's_shift_eV": {"initial_state": -0.04, "final_state": -0.35}, "change_eV": {"HSE06": -1.05, "r²SCAN": -0.93, "PBEsol": -0.76}, "parts_of_PBEsol's_change_eV": {"initial_state": -0.3, "final_state": -0.46}, "size_check_eV": -0.01}, {"atom": "Al144", "which": "1.8 Å from the defect's centre", "place": "0.1 Å into the amorphous Al₂O₃ from interface 2", "bonds_angstrom": {"O198": 1.818, "O225": 1.841, "O108": 1.948, "O202": 2.049}, "iao_charge": 0.95, "Al 2p shift, eV": {"HSE06": -0.19, "r²SCAN": -0.27, "PBEsol": -0.21}, "parts_of_PBEsol's_shift_eV": {"initial_state": 0.77, "final_state": -0.98}, "change_eV": {"HSE06": -0.72, "r²SCAN": -0.76, "PBEsol": -0.66}, "parts_of_PBEsol's_change_eV": {"initial_state": 0.0, "final_state": -0.66}, "size_check_eV": 0.0}, {"atom": "O68", "which": "4.5 Å from the defect's centre", "place": "1.9 Å into the amorphous Al₂O₃ from interface 2", "bonds_angstrom": {"Al122": 1.751, "Al135": 1.794, "Al143": 1.977}, "bond_angles_degrees": [92, 123, 138], "iao_charge": -0.91, "O 1s shift, eV": {"HSE06": 0.96, "r²SCAN": 1.01, "PBEsol": 0.92}, "parts_of_PBEsol's_shift_eV": {"initial_state": -0.13, "final_state": 1.05}, "change_eV": {"HSE06": -0.03, "r²SCAN": -0.02, "PBEsol": -0.02}, "parts_of_PBEsol's_change_eV": {"initial_state": 0.0, "final_state": -0.02}, "size_check_eV": 0.02}, {"atom": "O202", "which": "2.5 Å from the defect's centre", "place": "0.5 Å into the amorphous Al₂O₃ from interface 2", "bonds_angstrom": {"Al170": 1.752, "Zr38": 2.005, "Al144": 2.049}, "bond_angles_degrees": [98, 125, 136], "iao_charge": -0.8, "O 1s shift, eV": {"HSE06": 0.87, "r²SCAN": 0.91, "PBEsol": 0.85}, "parts_of_PBEsol's_shift_eV": {"initial_state": 0.44, "final_state": 0.41}, "change_eV": {"HSE06": -0.03, "r²SCAN": -0.01, "PBEsol": 0.02}, "parts_of_PBEsol's_change_eV": {"initial_state": 0.27, "final_state": -0.25}, "size_check_eV": 0.01}], "near_atoms_angstrom": {"Al144": [-1.03, 1.38, -0.64], "Zr38": [-1.12, -1.63, -0.1], "Zr10": [-0.22, 0.45, 2.17], "O202": [-2.19, -0.25, -1.1], "O198": [-1.39, 1.82, 1.08], "O189": [0.82, -2.15, -1.06], "O42": [1.96, 0.88, 1.36], "Zr34": [2.23, -1.19, 0.47], "O87": [0.98, -1.33, 2.04], "O219": [-1.56, -1.28, 1.84], "O108": [0.46, 2.62, -0.71], "O230": [2.78, 0.18, -0.93], "Zr32": [2.33, 2.07, -0.18], "O225": [-1.87, 2.25, -2.03], "O86": [-0.61, -3.58, 0.69], "O174": [1.44, -0.52, -3.39], "Al135": [1.65, -2.26, -2.75], "O68": [3.36, -1.8, -2.46]}, "PBEsol's initial-state changes of the near atoms' lines, with no hole, eV": {"Al144 2p": 0.0, "Zr38 3d": -0.3, "Zr10 3d": -0.27, "O202 1s": 0.27, "O198 1s": 0.09, "O189 1s": 0.22, "O42 1s": 0.11, "Zr34 3d": -0.12, "O87 1s": 0.14, "O219 1s": 0.07, "O108 1s": 0.06, "O230 1s": 0.05, "Zr32 3d": 0.0, "O225 1s": -0.02, "O86 1s": 0.02, "O174 1s": 0.02, "Al135 2p": 0.07}}], "agreement_of_the_functionals_on_the_changes": {"margin": 0.1, "all methods": {"on_each_atom's_sign": {"agree": 6, "disagree": 0, "too_close_to_tell": 2}, "on_each_pair's_order": {"agree": 24, "disagree": 0, "too_close_to_tell": 4}}, "r²SCAN against HSE06": {"on_each_atom's_sign": {"agree": 6, "disagree": 0, "too_close_to_tell": 2}, "on_each_pair's_order": {"agree": 26, "disagree": 0, "too_close_to_tell": 2}, "mean_difference": -0.0112, "mean_absolute_difference_as_percent_of_the_mean_size": 7.0, "mean_absolute_difference_in_changes_between_atoms_as_percent_of_their_mean_size": 6.5}, "PBEsol against HSE06": {"on_each_atom's_sign": {"agree": 6, "disagree": 0, "too_close_to_tell": 2}, "on_each_pair's_order": {"agree": 24, "disagree": 0, "too_close_to_tell": 4}, "mean_difference": -0.0025, "mean_absolute_difference_as_percent_of_the_mean_size": 15.1, "mean_absolute_difference_in_changes_between_atoms_as_percent_of_their_mean_size": 16.0}}, "median minutes for one hole on 32 CPUs, with each functional starting from the last one's orbitals": {"PBEsol": 2.9, "r²SCAN": 3.7, "HSE06": 25.9}, "run_times": ["single points of the ground state in VASP, in PBEsol, then r²SCAN, then HSE06, 3 runs (249 to 250 atoms): 2,434 to 3,018 s each on 32 vCPUs (AMD EPYC).", "single points with a core hole in VASP, in PBEsol, then r²SCAN, then HSE06, 24 runs (249 to 250 atoms): 1,366 to 2,904 s each on 32 vCPUs (AMD EPYC, Intel Xeon).", "single points with a core hole in VASP, in PBEsol, then r²SCAN (249 atoms): 498 s on 32 vCPUs (Intel Xeon)."]}